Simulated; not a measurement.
{"formula": "Na2NiAlO4", "space_group": "P2/m", "property": "band gap", "method": {"name": "HSE06, without phonons or spin–orbit coupling", "program": "dft", "known_error": "In our tests on 44 magnetic insulators of 3d metals, HSE06 missed the measured gap, mostly an edge of absorption, by 0.7 eV on average, and was usually too wide."}, "notes": ["The least direct gap is taken within one spin.", "HSE06's band edges were sought on its k-mesh, at points where the ground state's bands lie at or near their edges, and where its own levels pointed to a narrower gap. So a place that symmetry doesn't fix is usually taken from those bands, and is only rough.", "HSE06 can hold up moments and open a false gap in a compound that is really a metal, as many with one d electron or a mixed valence are.", "Coordinates of k are in the reciprocal axes of the conventional cell.", "The remaining notes are on the crystal's structure and ground state.", "r²SCAN+U can choose the wrong magnetic order, or give one to a crystal that really has none."], "caution": "The crystal's structure or ground state is in some doubt; see the notes after the results.", "structure": {"cell": {"a": 5.152, "b": 2.839, "c": 5.583, "beta": 109.5}, "sites": [["Na", "1a", 0, 0, 0], ["Na", "1e", 0.5, 0.5, 0], ["Ni", "1f", 0, 0.5, 0.5], ["Al", "1g", 0.5, 0, 0.5], ["O", "2m", 0.2304, 0, 0.6845], ["O", "2n", 0.289, 0.5, 0.299]], "relaxed_in": "r²SCAN+U (U = 2.4 eV on Ni)", "starting_structure": "a calculated one from the Alexandria database"}, "values": {"band_gap_eV": 1.89, "gap_type": "indirect", "valence_top_at": "Γ", "conduction_bottom_at": "near k = (0.5, 0.27, 0)", "least_direct_gap_eV": 2.13, "least_direct_gap_at": "near k = (0.5, 0.33, 0)", "sizes_of_the_largest_moments_within_atomic_spheres_μB": {"Ni": 0.87}}, "ground_state": {"method": "r²SCAN+U", "program": "dft", "energy_above_hull_meV_per_atom": 25, "band_gap_eV": 0.32, "magnetic_order": "ferromagnetic", "kind_of_order_is_decided_in_this_method": false}, "notes_on_the_results": {"notes": ["Both edges belong to the majority spin.", "The remaining notes are on the crystal's structure and ground state.", "The magnetic order is undecided, since the lowest states are too close to rank with confidence.", "The gap depends on the order: in r²SCAN+U and on the same k-points, another state, with opposed spins and no net moment, has a gap that is 0.12 eV wider."]}, "run_times": {"this_property": ["HSE06 single point with band energies (8 atoms, 96 k-points, bands at 6 k-points, spin-polarised): 17 s on 16 vCPUs (Intel Xeon)."]}}